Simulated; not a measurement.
{"formula": "Ba2ScGaSe5", "space_group": "Cmc2_1", "property": "electric field gradients and quadrupole couplings", "method": {"name": "r²SCAN+rVV10", "program": "dft", "known_error": "In our tests on 74 crystals, 83 quadrupole couplings of various elements lay typically 10% from the measured ones, and within 25% four times in five, though small ones can be far off."}, "notes": ["The gradients are for atoms at rest. Vzz is the tensor's principal value of largest size. A coupling is the size of eQVzz/h, for the isotope's tabulated quadrupole moment Q (Stone, IAEA, INDC(NDS)-0833, 2021). A site's number counts its element's sites in the structure's order.", "The remaining notes are on the crystal's structure and ground state.", "The gap in r²SCAN+rVV10 is typically 20 to 30% too narrow, by our tests."], "caution": "Some of these results are doubtful; see the notes after them.", "structure": {"cell": {"a": 4.107, "b": 18.608, "c": 13.159}, "sites": [["Ba", "4a", 0, 0.1216, 0], ["Ba", "4a", 0, 0.131, 0.3673], ["Sc", "4a", 0, 0.2073, 0.6631], ["Ga", "4a", 0, 0.4395, 0.2556], ["Se", "4a", 0, 0.05, 0.6501], ["Se", "4a", 0, 0.296, 0.0307], ["Se", "4a", 0, 0.3122, 0.3079], ["Se", "4a", 0, 0.3459, 0.6813], ["Se", "4a", 0, 0.5008, 0.4118]], "relaxed_in": "r²SCAN+rVV10", "starting_structure": "a calculated one from the Alexandria database"}, "values": {"sites": {"Ba1": {"Vzz_1e21_V_per_m2": -7.63, "asymmetry": 0.3, "isotope": "137Ba", "quadrupole_coupling_size_MHz": 43.6, "highest_NQR_line_MHz": 22.1}, "Ba2": {"Vzz_1e21_V_per_m2": 3.67, "asymmetry": 0.5, "isotope": "137Ba", "quadrupole_coupling_size_MHz": 21.0, "highest_NQR_line_MHz": 10.9}, "Sc": {"Vzz_1e21_V_per_m2": 1.19, "asymmetry": 0.56, "isotope": "45Sc", "quadrupole_coupling_size_MHz": 6.31, "highest_NQR_line_MHz": 1.31}, "Ga": {"Vzz_1e21_V_per_m2": -4.34, "asymmetry": 0.57, "Vzz_axis": "towards a neighbouring Se", "isotope": "69Ga", "quadrupole_coupling_size_MHz": 18.0, "highest_NQR_line_MHz": 9.45}, "Se1": {"Vzz_1e21_V_per_m2": 22.1, "asymmetry": 0.75}, "Se2": {"Vzz_1e21_V_per_m2": -4.81, "asymmetry": 0.97}, "Se3": {"Vzz_1e21_V_per_m2": 13.1, "asymmetry": 0.35}, "Se4": {"Vzz_1e21_V_per_m2": -3.53, "asymmetry": 0.53}, "Se5": {"Vzz_1e21_V_per_m2": 25.9, "asymmetry": 0.15}}}, "ground_state": {"method": "r²SCAN+rVV10", "program": "dft", "energy_above_hull_meV_per_atom": 4, "magnetic_order": "none"}, "notes_on_the_results": {"notes": ["By Löwdin's projections, Ga's p orbital along the axis of Vzz holds 0.60 electrons, and the two across it 0.58 each on average. These counts move charge from anions to cations, so they compare only between sites with like neighbours, and to about 0.03 electron. In our tests an imbalance of under 0.2 electron followed the gradient poorly.", "Where the asymmetry is near 1, Vzz's sign and axis say little."]}, "run_times": {"this_property": ["r²SCAN+rVV10 single point with electric field gradients (18 atoms, 80 k-points): 21 s on 16 vCPUs (AMD EPYC).", "r²SCAN+rVV10 single point (18 atoms, 80 k-points): 37 s on 16 vCPUs (AMD EPYC).", "Together these used 15 vCPU-minutes."]}}